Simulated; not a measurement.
{"formula": "V6Si5", "space_group": "Ibam", "property": "magnetic ordering temperature, exchange couplings and magnons", "method": {"name": "r²SCAN linear response, with a classical Monte Carlo", "program": "The DFT code and UppASD 6.0.2"}, "notes": ["The spins are turned slightly, with all the electrons free to relax, and the energy is mapped on E = −Σ J e·e over pairs of unit vectors, so a positive J favours parallel spins.", "The Curie–Weiss temperature is much rougher than an ordering temperature, and can have the wrong sign where couplings compete.", "A coupling's neighbours are the number of such pairs that an atom of its first site has, on average.", "An element's sites are numbered as they come in the structure.", "The remaining notes are on the crystal's structure and ground state.", "r²SCAN can give a metal moments that are too large, or that the real one lacks, and can choose the wrong order."], "caution": "Some of these results are doubtful; see the notes after them.", "structure": {"cell": {"a": 7.461, "b": 15.864, "c": 4.806}, "sites": [["V", "8g", 0, 0.3107, 0.25], ["V", "8j", 0.1161, 0.1429, 0], ["V", "8j", 0.2466, 0.4349, 0], ["Si", "4a", 0, 0, 0.25], ["Si", "8j", 0.0898, 0.5635, 0], ["Si", "8j", 0.2013, 0.7862, 0]], "relaxed_in": "r²SCAN", "starting_structure": "a measured one from the Crystallography Open Database"}, "values": {"curie_temperature_K": 97, "mean_field_temperature_K": 116, "curie_weiss_temperature_K": 116, "model_keeps_the_order": true, "magnon_bandwidth_meV": 164, "spin_wave_stiffness_meV_Å2": 709, "exchange_stiffness_pJ_per_m": 2.7, "mean_spins_with_what_they_induce_μB": {"V2": 0.67}, "chief_couplings": [{"pair": "V2–V2", "distance_Å": 2.96, "neighbours": 2, "J_meV": 4.62}, {"pair": "V2–V2", "distance_Å": 4.62, "neighbours": 2, "J_meV": -0.83}, {"pair": "V2–V2", "distance_Å": 5.05, "neighbours": 2, "J_meV": 3.21}, {"pair": "V2–V2", "distance_Å": 5.13, "neighbours": 2, "J_meV": 1.38}, {"pair": "V2–V2", "distance_Å": 6.87, "neighbours": 2, "J_meV": 1.67}, {"pair": "V2–V2", "distance_Å": 7.31, "neighbours": 1, "J_meV": 2.2}, {"pair": "V2–V2", "distance_Å": 7.46, "neighbours": 2, "J_meV": -2.01}]}, "ground_state": {"method": "r²SCAN", "program": "dft", "energy_above_hull_meV_per_atom": 6, "magnetic_order": "ferrimagnetic", "kind_of_order_is_decided_in_this_method": null}, "notes_on_the_results": {"notes": ["In this calculation it is a metal. The moment on V3 (0.27 μB) counts as induced, and not as a spin. Induced moments are by Hirshfeld's partitioning.", "All of one atom's couplings add up to: V2 +30.0 meV. The model fades them out between 12 and 24 Å, and each sum is of the faded ones, though the chief couplings are given whole. Couplings that aren't listed change these sums markedly.", "In the model this order is stable against every small turn, so no spiral, canting or other order lies lower.", "Moments this small change their size as they turn, which the model leaves out, so the temperatures may be wrong by a factor of two or more. Couplings that oppose this order cancel 38% of those that favour it. The Monte Carlo's figure is sensitive to errors in that share.", "The magnons are from linear spin-wave theory without anisotropy. Their stiffness is the geometric mean of three principal values that run from 630 to 850 meV Å². The higher magnons would be broadened by the electrons' spin flips. The model holds these small moments at a fixed size, so its magnons may be far off.", "The response is on a k-mesh of 384 points, with a smearing of 0.1 eV.", "A metal's distant couplings converge slowly. In our test on 142 metals of up to 16 atoms, by the force theorem, a k-mesh 1.5 times as fine, with the couplings faded out by 36 Å, changed the mean-field temperature by a median 1%. It changed those stiffnesses and magnon speeds that we would give as values by a median 3%, and one in ten by over 14%, and it reversed the order's stability against small turns in 9 of the metals.", "The remaining notes are on the crystal's structure and ground state.", "Whether the kind of order is decided isn't given, since it didn't pass our checks."]}, "run_times": {"this_property": ["r²SCAN single point (22 atoms, 48 k-points, spin-polarised, light settings): 41 s on 4 vCPUs (AMD EPYC).", "r²SCAN single point with exchange couplings (22 atoms, 384 k-points, spin-polarised): 13 min on 16 vCPUs (Intel Xeon).", "UppASD, classical Heisenberg Monte Carlo temperature scan with the model's ground state and spin waves (4 spins and 1,638 couplings per cell, supercells of some thousands of spins): 4.8 min on 2 vCPUs (AMD EPYC).", "Together these used 3.8 vCPU-hours."]}}